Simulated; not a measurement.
{"formula": "Cs2K4Zn2O5", "space_group": "C2/m", "property": "relaxed structure and formation energy", "method": {"name": "r²SCAN", "program": "dft", "known_error": "On oxides and halides in our tests, it missed measured formation enthalpies by 0.07 eV per atom and volumes by 1% on average. Its competing phases and elements may have used any of our builds. Put on one zero, their energies agreed within 0.13 meV per atom in nine of ten, but about one magnetic run in fifty ended in another state."}, "notes": ["A learned potential took the relaxation's first steps, and DFT finished it. No distortion of lower symmetry was looked for, except any that an order of spins or orbitals brings, so the crystal may be unstable against one.", "The hull is built from a list of measured and predicted phases of these elements, in the same method. Most of those were relaxed by a learned potential and then loosely by DFT, which in a few left the potential's cell as it was.", "A label such as K1 counts that element's sites, in the structure's order.", "The formation energy is relative to bcc Cs, bcc K, hcp Zn and O₂ molecules.", "Our list of phases has no other structure of this formula, so none was compared.", "The gap of an oxide of Zn, Cd, In or tetravalent Sn in r²SCAN is often half the real one."], "values": {"formation_energy_eV_per_atom": -1.423, "energy_above_hull_meV_per_atom": 0, "cohesive_energy_eV_per_atom": 3.11, "band_gap_eV": 2.2, "gap_is_direct": false, "least_direct_gap_eV": 2.22, "density_g_per_cm3": 3.85, "volume_Å3_per_atom": 21.02, "magnetic_order": "none", "dimensions_of_bonding": 3, "is_polar": false, "nearest_neighbours_Å": {"Zn–O": 1.87, "K–O": 2.61, "Cs–O": 3.07}, "neighbours": {"Cs": "5 O (1 at 3.07, 2 at 3.13 and 2 at 3.38 Å) and 1 Zn at 3.35 Å", "K1": "5 O (1 at 2.66, 2 at 2.74 and 2 at 2.93 Å)", "K2": "4 O (2 at 2.61 and 2 at 2.71 Å) [KO₄, with angles of 97, 105, 110 and 141°]", "Zn": "3 O (2 at 1.87 and 1 at 1.93 Å) [ZnO₃ trigonal plane]", "O1": "2 Zn at 1.93 Å (180° apart), 2 K at 2.66 Å and 2 Cs at 3.07 Å", "O2": "1 Zn at 1.87 Å, 4 K at 2.61 to 2.93 Å and 2 Cs at 3.13 and 3.38 Å"}, "shortest_distances_of_other_pairs_Å": {"K–Zn": 3.29, "K–K": 3.42, "Cs–Cs": 3.62, "Cs–K": 3.65, "Zn–Zn": 3.85}, "lowest_mixture_of_other_formulas": [{"formula": "K2ZnO2", "space_group": "Ibam", "share_of_atoms": 0.385, "formation_energy_eV_per_atom": -1.481, "structure_is_from": "the Materials Project"}, {"formula": "Cs4ZnO3", "space_group": "P2_1/c", "share_of_atoms": 0.308, "formation_energy_eV_per_atom": -1.343, "structure_is_from": "the Materials Project"}, {"formula": "K4ZnO3", "space_group": "P-1", "share_of_atoms": 0.308, "formation_energy_eV_per_atom": -1.388, "structure_is_from": "the Materials Project"}], "energy_above_that_mixture_meV_per_atom": -14}, "structure": {"cell": {"a": 6.947, "b": 11.492, "c": 6.847, "beta": 90.21}, "sites": [["Cs", "4i", 0.3287, 0, 0.3005], ["K", "4g", 0, 0.2316, 0], ["K", "4h", 0, 0.2245, 0.5], ["Zn", "4i", 0.2011, 0, 0.8071], ["O", "2a", 0, 0, 0], ["O", "8j", 0.2079, 0.3548, 0.2717]], "relaxed_in": "r²SCAN", "before_relaxation": {"source": "a calculated one from the Open Quantum Materials Database", "space_group": "C2/m", "cell": {"a": 6.962, "b": 11.453, "c": 6.879, "beta": 90.32}, "sites": [["Cs", "4i", 0.3279, 0, 0.3009], ["K", "4g", 0, 0.2324, 0], ["K", "4h", 0, 0.2223, 0.5], ["Zn", "4i", 0.2037, 0, 0.8062], ["O", "2a", 0, 0, 0], ["O", "8j", 0.2055, 0.3524, 0.2729]]}}, "notes_on_the_results": {"notes": ["Through its 3 O, Zn shares a corner with 1 Zn (Zn–O–Zn 180°). That count leaves out Cs and K.", "The relaxed crystal is itself among the listed phases, one from OQMD.", "No moments survive from a start with parallel spins.", "The band gap is indirect, from a point near k = (0.56, 0.06, −0.25) to Γ. The least direct gap lies at Γ. Here k is in the reciprocal axes of the conventional cell."]}, "run_times": {"relaxation_and_ground_state": ["The learned potential PET-MAD, first guess at the structure, which DFT may not use (13 atoms): 16 s on 4 vCPUs (Intel Xeon).", "r²SCAN single point, 2 runs (13 atoms): 14 s (32 k-points, spin-polarised) and 18 s (144 k-points) on 4 vCPUs (Intel Xeon).", "r²SCAN relaxation (13 atoms, 32 k-points, 4 steps): 16 s on 4 vCPUs (Intel Xeon).", "r²SCAN single point with band energies (13 atoms, 32 k-points, bands at 77 k-points): 7 s on 16 vCPUs (AMD EPYC).", "r²SCAN single point with band energies (13 atoms, 32 k-points, bands at 27 k-points): 14 s on 4 vCPUs (Intel Xeon).", "Together these used 7.1 vCPU-minutes."]}}